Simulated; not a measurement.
{"series": "Loss of F from TiFₙCl₄₋ₙ as a radical, in the gas", "what_changes": "the number of F ligands, n", "about": "These values are gathered from the members' own records, and the series may have further members that aren't given here. A pair of members is compared in the methods that have both. The methods disagree on it if two put it in opposite orders, each by more than any stated margin, and it's otherwise too close to tell if one is within that margin. Signs are counted likewise. A percentage is null where the mean size is within the margin. Agreement between methods doesn't show that they're right.", "quantities": [{"quantity": "the reaction's enthalpy at 298 K, in kJ/mol", "methods_and_checks": ["Single points, in Gaussian bases, on PBE0-D3(BJ) structures, with shared vibrational and spin–orbit terms. CCSD(T) is in a triple-zeta basis, with MP2's correction to quadruple zeta. A member may never have been made. The check that follows covers only the members that are marked as within it. On 30 measured transition metals' bond enthalpies (nearly all to F, Cl or methyl, and none of them to Zr or Hf), ωB97M-V is off by a mean of 18 kJ/mol (4.8%), and passes the marks that were set beforehand."], "members": [{"member": "TiFCl3", "note": "It's within the check.", "ωB97M-V": 510.4, "PBE0-D3(BJ)": 516.2, "r²SCAN-D4": 559.7, "ωB97M(2)": 530.8, "CCSD(T)": 530.0}, {"member": "TiF2Cl2", "note": "It's within the check.", "ωB97M-V": 517.3, "PBE0-D3(BJ)": 522.1, "r²SCAN-D4": 565.6, "ωB97M(2)": 534.2, "CCSD(T)": 533.6}, {"member": "TiF3Cl", "note": "It's within the check.", "ωB97M-V": 528.0, "PBE0-D3(BJ)": 531.2, "r²SCAN-D4": 573.8, "ωB97M(2)": 541.7, "CCSD(T)": 541.1}, {"member": "TiF4", "note": "It's within the check.", "ωB97M-V": 541.7, "PBE0-D3(BJ)": 543.2, "r²SCAN-D4": 584.0, "ωB97M(2)": 553.0, "CCSD(T)": 552.2}], "agreement": {"margin": 4.0, "all methods": {"on_each_member's_sign": {"agree": 4, "disagree": 0}, "on_each_pair's_order": {"agree": 5, "disagree": 0, "too_close_to_tell": 1}}, "PBE0-D3(BJ) against ωB97M-V": {"on_each_member's_sign": {"agree": 4, "disagree": 0}, "on_each_pair's_order": {"agree": 6, "disagree": 0}, "mean_difference": 3.83, "mean_absolute_difference_as_percent_of_the_mean_size": 0.7, "mean_absolute_difference_in_changes_between_members_as_percent_of_their_mean_size": 13.9}, "r²SCAN-D4 against ωB97M-V": {"on_each_member's_sign": {"agree": 4, "disagree": 0}, "on_each_pair's_order": {"agree": 6, "disagree": 0}, "mean_difference": 46.4, "mean_absolute_difference_as_percent_of_the_mean_size": 8.9, "mean_absolute_difference_in_changes_between_members_as_percent_of_their_mean_size": 22.5}, "ωB97M(2) against ωB97M-V": {"on_each_member's_sign": {"agree": 4, "disagree": 0}, "on_each_pair's_order": {"agree": 5, "disagree": 0, "too_close_to_tell": 1}, "mean_difference": 15.6, "mean_absolute_difference_as_percent_of_the_mean_size": 3.0, "mean_absolute_difference_in_changes_between_members_as_percent_of_their_mean_size": 29.2}, "CCSD(T) against ωB97M-V": {"on_each_member's_sign": {"agree": 4, "disagree": 0}, "on_each_pair's_order": {"agree": 5, "disagree": 0, "too_close_to_tell": 1}, "mean_difference": 14.9, "mean_absolute_difference_as_percent_of_the_mean_size": 2.8, "mean_absolute_difference_in_changes_between_members_as_percent_of_their_mean_size": 29.2}}}, {"quantity": "the length of the bond that breaks, in Å", "methods_and_checks": ["Relaxed in PBE0-D3(BJ), in the DFT code. On 33 measured gas-phase bond lengths, PBE0-D3(BJ) is off by a mean of 0.009 Å (0.5%), and passes the marks that were set beforehand."], "members": [{"member": "TiFCl3", "PBE0-D3(BJ)": 1.731}, {"member": "TiF2Cl2", "PBE0-D3(BJ)": 1.734}, {"member": "TiF3Cl", "PBE0-D3(BJ)": 1.737}, {"member": "TiF4", "PBE0-D3(BJ)": 1.741}]}]}